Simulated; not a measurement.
{"formula": "CaAgZn4", "space_group": "F-43m", "property": "electric field gradients and quadrupole couplings", "method": {"name": "r²SCAN", "program": "dft", "known_error": "In our tests on 74 crystals, 83 quadrupole couplings of various elements lay typically 10% from the measured ones, and within 25% four times in five, though small ones can be far off."}, "notes": ["The gradients are for atoms at rest. Vzz is the tensor's principal value of largest size. A coupling is the size of eQVzz/h, for the isotope's tabulated quadrupole moment Q (Stone, IAEA, INDC(NDS)-0833, 2021)."], "values": {"sites": {"Ca": {"Vzz_1e21_V_per_m2": 0.0}, "Ag": {"Vzz_1e21_V_per_m2": 0.0}, "Zn": {"Vzz_1e21_V_per_m2": -2.19, "asymmetry": 0.0, "Vzz_axis": "along ⟨111⟩", "isotope": "67Zn", "quadrupole_coupling_size_MHz": 6.47, "highest_NQR_line_MHz": 1.94}}}, "structure": {"cell": {"a": 7.417}, "sites": [["Ca", "4a", 0, 0, 0], ["Ag", "4c", 0.25, 0.25, 0.25], ["Zn", "16e", 0.6242, 0.6242, 0.6242]], "relaxed_in": "r²SCAN", "starting_structure": "a calculated one from the Alexandria database"}, "ground_state": {"method": "r²SCAN", "program": "dft", "energy_above_hull_meV_per_atom": 69, "magnetic_order": "none"}, "notes_on_the_results": {"notes": ["Among the atoms of Zn, Vzz lies along 4 different directions."]}, "run_times": {"this_property": ["r²SCAN single point with electric field gradients, 2 runs (6 atoms): 13 s (12×12×12 k-mesh) and 23 s (16×16×16 k-mesh) on 4 vCPUs (AMD EPYC)."]}}